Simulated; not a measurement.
{"formula": "K3ZnMn2F9", "space_group": "P-3m1", "property": "refractive index and optical absorption", "method": {"name": "r²SCAN+U by independent particles, moved to HSE06's gap, without excitons, local fields, phonons or spin–orbit coupling", "program": "dft", "known_error": "We have no test on magnets, and in our tests on 54 other crystals with direct gaps over 1.2 eV, it missed the refractive index measured below the gap by 3% on average."}, "notes": ["In a magnet one shift for all transitions is crude, and those within an ion's own shell, which colour many such crystals, are missing.", "The onsets share the error of HSE06's gap. We have no test on such salts of divalent manganese, and in our tests on ten ionic halides without moments, to which it gave 4 to 6 eV, HSE06 was 1.1 to 2.6 eV narrower than the measured band gap.", "The remaining notes are on the crystal's structure and ground state.", "In our tests on five chlorides and bromides, the gap in r²SCAN with a U was up to 1.5 eV too narrow. We have tested no fluoride, whose gap may be several eV too narrow.", "r²SCAN+U can choose the wrong magnetic order, or give one to a crystal that really has none."], "values": {"refractive_index_at_long_wavelengths": 1.48, "electronic_permittivity": 2.18, "refractive_index_at_589_nm": 1.49, "birefringence_at_long_wavelengths": 0.0, "birefringence_at_589_nm": 0.0, "abbe_number": 76, "onset_of_direct_absorption_at_1_per_μm_eV": 5.66, "onset_above_band_gap_eV": 0.73, "onset_of_direct_absorption_at_10_per_μm_eV": 7.88, "direct_absorption_at_589_nm_per_μm": 0, "efficiency_of_an_ideal_solar_cell_0.5_μm_thick_by_direct_absorption_percent": 0.0}, "structure": {"cell": {"a": 5.86, "c": 7.18}, "sites": [["K", "1a", 0, 0, 0], ["K", "2d", "1/3", "2/3", 0.3339], ["Zn", "1b", 0, 0, 0.5], ["Mn", "2d", "1/3", "2/3", 0.8284], ["F", "3e", 0.5, 0, 0], ["F", "6i", 0.1632, 0.8368, 0.662]], "relaxed_in": "r²SCAN+U (U = 1.7 eV on Mn)", "starting_structure": "a calculated one from the Alexandria database"}, "ground_state": {"method": "r²SCAN+U", "program": "dft", "energy_above_hull_meV_per_atom": 2, "magnetic_order": "antiferromagnetic"}, "notes_on_the_results": {"notes": ["Every transition is moved up by 1.09 eV, which makes the least direct gap 4.94 eV, as in HSE06. That is also its band gap.", "The transition across r²SCAN+U's least direct gap, at Γ, is weak: its Kane energy 2|p|²/m is 0.05 eV, as a mean over polarisations (0.08 across c and 0.00 along c). That is summed over the 2 transitions within about 0.03 eV of the lowest. The first transition at that point whose mean Kane energy is 1 eV or more lies 2.93 eV higher.", "Direct absorption that is under 1 per μm, but can still matter in a thick piece, begins at the least direct gap of 4.94 eV.", "Some polarisation reaches 1 per μm at 5.56 eV, and at 5.99 eV all of them do, a spread of 0.43 eV. By axis, it is first reached at 5.56 eV across c and 5.99 eV along c.", "Up to 12 eV, the mean ε₂, smoothed by 0.1 eV, has peaks of 0.62 at 8.2 eV, 0.93 at 9.4 eV and 1.9 at 10.4 eV."]}, "run_times": {"this_property": ["HSE06 single point with band energies (15 atoms, 36 k-points, bands at 3 k-points, spin-polarised): 86 s on 16 vCPUs (Intel Xeon).", "r²SCAN+U single point with independent-particle optics (15 atoms, 243 k-points, 122 bands, k·p interpolation between the k-points, spin-polarised): 25 s on 16 vCPUs (AMD EPYC).", "r²SCAN+U single point with independent-particle optics (15 atoms, 243 k-points, 1 k-point for the optics, 37 empty bands, spin-polarised): 25 s on 16 vCPUs (AMD EPYC).", "Together these used 36 vCPU-minutes."]}}